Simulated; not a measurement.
{"formula": "Rb2NpO3", "space_group": "Cmc2_1", "property": "relaxed structure and formation energy", "method": {"name": "r²SCAN", "program": "dft", "known_error": "On compounds of Pa to Cm in our tests, with or without rVV10, it missed over 50 measured formation enthalpies by 0.07 to 0.08 eV per atom and 147 volumes by 2.2% on average."}, "notes": ["A learned potential took the relaxation's first steps, and DFT finished it. No distortion of lower symmetry was looked for, except any that an order of spins or orbitals brings, so the crystal may be unstable against one.", "The values with spin–orbit coupling rest on a further run, with no atom moved and the spins started along c. All the others leave it out. With Pa to Cm we haven't tested the coupling's effect on the formation energy against measurement, and it can differ much between functionals and between programs.", "The hull is built from a list of measured and predicted phases of these elements, in the same method. Most of those were relaxed by a learned potential and then loosely by DFT, which in a few left the potential's cell as it was.", "In our tests the cohesive energies of Th to Cm missed by up to 1 eV per atom.", "A label such as O1 counts that element's sites, in the structure's order.", "The formation energy is relative to bcc Rb, α-Np and O₂ molecules.", "Our list of phases has no other structure of this formula, so none was compared.", "A partly filled 5f shell has several states in r²SCAN, and a calculation can end in one that is up to 0.1 eV per atom above the lowest, with another gap and another ranking of the magnetic orders.", "The moments on neptunium are the spins alone, without the orbital moment, which opposes the spin and is usually as large or larger. The real moments on neptunium, and their order, may be quite different, or they may vanish.", "Neptunium has no stable isotope, so this crystal is radioactive.", "r²SCAN can choose the wrong magnetic order, or give one to a crystal that really has none."], "caution": "Some of these results are doubtful; see the notes after them.", "structure": {"cell": {"a": 11.124, "b": 7.278, "c": 6.413}, "sites": [["Rb", "8b", 0.1621, 0.1356, 0], ["Np", "4a", 0, 0.409, 0.4573], ["O", "4a", 0, 0.1397, 0.3746], ["O", "8b", 0.1248, 0.4771, 0.7209]], "relaxed_in": "r²SCAN", "before_relaxation": {"source": "a calculated one from the Alexandria database", "space_group": "Cmc2_1", "cell": {"a": 11.258, "b": 7.416, "c": 6.41}, "sites": [["Rb", "8b", 0.1608, 0.1349, 0], ["Np", "4a", 0, 0.413, 0.4545], ["O", "4a", 0, 0.1451, 0.386], ["O", "8b", 0.1235, 0.4826, 0.7148]]}}, "values": {"formation_energy_eV_per_atom": -2.497, "energy_above_hull_meV_per_atom": 10, "cohesive_energy_eV_per_atom": 4.89, "band_gap_eV": 0.85, "gap_is_direct": false, "least_direct_gap_eV": 0.95, "density_g_per_cm3": 5.83, "volume_Å3_per_atom": 21.63, "magnetic_order": "ferromagnetic", "kind_of_order_is_decided_in_this_method": false, "net_moment_μB_per_formula_unit": 3.0, "formation_energy_with_spin_orbit_eV_per_atom": -2.507, "band_gap_with_spin_orbit_eV": 0.81, "dimensions_of_bonding": 3, "is_polar": true, "nearest_neighbours_Å": {"Np–O": 2.03, "Rb–O": 2.81}, "neighbours": {"Rb": "6 O at 2.81 to 3.19 Å", "Np": "5 O (1 at 2.03, 2 at 2.22 and 2 at 2.24 Å) [NpO₅ square pyramid]", "O1": "1 Np at 2.03 Å and 4 Rb (2 at 2.81 and 2 at 3.00 Å)", "O2": "2 Np at 2.22 and 2.24 Å (102° apart) and 4 Rb at 2.88 to 3.19 Å"}, "shortest_distances_of_other_pairs_Å": {"Np–Np": 3.47, "Rb–Rb": 3.61, "Rb–Np": 3.78}, "lowest_mixture_of_other_formulas": [{"formula": "Rb5NpO5", "space_group": "C2/m", "share_of_atoms": 0.611, "formation_energy_eV_per_atom": -2.091, "structure_is_from": "Alexandria"}, {"formula": "NpO2", "space_group": "Fm-3m", "share_of_atoms": 0.333, "formation_energy_eV_per_atom": -3.689, "structure_is_from": "the Materials Project"}, {"formula": "Rb", "share_of_atoms": 0.056}], "energy_above_that_mixture_meV_per_atom": 10}, "notes_on_the_results": {"notes": ["Another state ties with parallel spins, which are shown by convention.", "Through its 5 O, Np shares edges with 2 Np. That count leaves out Rb.", "The magnetic order is undecided, since the lowest states are too close to rank with confidence.", "A distortion to a lower symmetry strains the crystal by up to 0.6% and shifts atoms by up to 0.04 Å, which is averaged out in the structure that is given.", "The band gap is indirect, from the zone-boundary point k = (0.5, 0.5, 0) to a point near k = (0.69, 0.38, 0.37). Both edges of the gap belong to the majority spin. The least direct gap within one spin lies at a point near k = (0.5, 0.5, 0.14). r²SCAN puts the filled 5f levels of neptunium too high and the empty ones too low, so the real gap may be much wider than r²SCAN's, as it was by 1.5 to 2 eV in our tests of three dioxides. Here k is in the reciprocal axes of the conventional cell."]}, "run_times": {"relaxation_and_ground_state": ["The learned potential PET-OMat, first guess at the structure, which DFT may not use (12 atoms): 8 s on 4 vCPUs (AMD EPYC).", "r²SCAN single point, 9 runs (12 atoms): from 25 s (72 k-points, light settings) to 3.2 min (72 k-points, spin-polarised, light settings) on 4 vCPUs (Intel Xeon), summing to 15 min.", "r²SCAN single point, 14 runs (spin-polarised): from 62 s (24 atoms, 48 k-points, light settings) to 11 min (24 atoms, 90 k-points) on 16 vCPUs (Intel Xeon), summing to 44 min.", "r²SCAN relaxation, 3 runs (spin-polarised): from 1.9 min (12 atoms, 150 k-points, 11 steps) to 5.3 min (24 atoms, 40 k-points, 10 steps) on 16 vCPUs, summing to 10 min.", "r²SCAN single point with band energies, 3 runs (12 atoms, spin-polarised): from 77 s (48 k-points, bands at 22 k-points) to 2.3 min (150 k-points, bands at 163 k-points) on 16 vCPUs (Intel Xeon), summing to 5.9 min.", "r²SCAN+SOC single point with band energies (12 atoms, 48 k-points, bands at 22 k-points): 3.9 min on 16 vCPUs (Intel Xeon).", "Together these used 18 vCPU-hours."]}}